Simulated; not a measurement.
{"formula": "B5H9", "space_group": "I4mm", "property": "effective masses", "method": {"name": "r²SCAN+rVV10 without spin–orbit coupling or phonons, as the bare bands' conductivity masses, averaged over each edge's carriers at 300 K", "program": "The DFT code and BoltzTraP2 26.3.1"}, "notes": ["A carrier's mass is the harmonic mean over directions.", "The distance to the next band is the least at one k-point, among the states within 0.1 eV of the edge.", "Coordinates of k are in the reciprocal axes of the conventional cell.", "The remaining notes are on the crystal's structure and ground state.", "In a crystal of molecules, the gap in r²SCAN+rVV10 was typically 35 to 45% narrower than by G₀W₀ in our tests."], "caution": "Some of these results are doubtful; see the notes after them.", "structure": {"cell": {"a": 7.02, "c": 5.179}, "sites": [["B", "2a", 0, 0, 0], ["B", "8d", 0.1799, 0, 0.2167], ["H", "2a", 0, 0, 0.7717], ["H", "8c", 0.1359, 0.1359, 0.3901], ["H", "8d", 0.3472, 0, 0.1902]], "relaxed_in": "r²SCAN+rVV10", "starting_structure": "a measured one from the Crystallography Open Database"}, "values": {"electron_mass_mₑ": 1.1, "electron_masses_by_direction_mₑ": {"in the ab plane": 0.82, "along c": 4.3}, "electron_density_of_states_mass_mₑ": 1.4, "effective_density_of_conduction_states_at_300_K_per_cm3": 4.4e+19, "conduction_bottom_at": "Γ", "distance_to_the_next_conduction_band_eV": 0.99, "hole_mass_mₑ": 3.4, "hole_masses_by_direction_mₑ": {"in the ab plane": 4.6, "along c": 2.3}, "hole_density_of_states_mass_mₑ": 5.9, "effective_density_of_valence_states_at_300_K_per_cm3": 3.6e+20, "valence_top_at": "zone-boundary point k = (1, 0, 0)", "distance_to_the_next_valence_band_eV": 0.0}, "ground_state": {"method": "r²SCAN+rVV10", "program": "dft", "energy_above_hull_meV_per_atom": 33, "magnetic_order": "none"}, "notes_on_the_results": {"notes": ["Two bands meet at the valence top, to within 5 meV.", "The remaining notes are on the crystal's structure and ground state.", "Its volume ends 7% smaller than in the measured structure from which it began. The calculation leaves out thermal and zero-point expansion."], "on_the_method": {"known_error": "We have no test on crystals of molecules or on bands as narrow as its holes', whose masses depend strongly on the functional, and whose real carriers often hop as small polarons."}}, "run_times": {"this_property": ["r²SCAN+rVV10 single point with band energies, 2 runs (14 atoms, 96 k-points): 10 s (bands at 59 k-points) and 10 s (bands at 58 k-points) on 4 vCPUs (AMD EPYC).", "r²SCAN+rVV10 single point with band energies, 3 runs (14 atoms, 96 k-points): from 6 s to 8 s (both of those: bands at 320 k-points) on 16 vCPUs (AMD EPYC), summing to 21 s.", "BoltzTraP2, band interpolation and Boltzmann transport (14 atoms, 3 bands, 257 irreducible k-points): 7 s on 4 vCPUs (AMD EPYC).", "Together these used 7.4 vCPU-minutes."]}}